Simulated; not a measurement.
{"formula": "Na2CuH3", "space_group": "Cmce", "property": "point defect", "of": {"defect": "Mg on Na's site", "site": ["Na", "8f", 0, 0.1508, 0.5708]}, "method": {"name": "DD-RSH-CAM supercell at one k-point, with the atoms held where r²SCAN left them after a search in PBEsol, and corrected for its size", "program": "VASP 6.6.1, with our DFT code for the band gap and the permittivities, and pydefect 0.10.1 for the correction", "known_error": "Seventeen donors' levels were 0.19 eV from measured ones on average, but the six deeper than 0.1 eV were 0.4 off and the worst 1.7."}, "notes": ["The remaining notes are on the crystal's structure and ground state.", "The gap in r²SCAN is typically 20 to 30% too narrow, by our tests."], "caution": "Some of these results are doubtful; see the notes after them.", "structure": {"cell": {"a": 5.058, "b": 9.865, "c": 11.423}, "sites": [["Na", "8f", 0, 0.0472, 0.1527], ["Na", "8f", 0, 0.1508, 0.5708], ["Cu", "8f", 0, 0.2462, 0.3298], ["H", "8e", 0.25, 0.303, 0.25], ["H", "8f", 0, 0.0868, 0.366], ["H", "8f", 0, 0.1553, 0.9456]], "relaxed_in": "r²SCAN", "starting_structure": "a guess, made by putting other elements into another crystal's structure, and relaxing or resizing it with learned potentials"}, "values": {"stable_charges": null, "transition_levels": null}, "ground_state": {"method": "r²SCAN", "program": "our DFT code", "energy_above_hull_meV_per_atom": 0, "magnetic_order": "none"}, "notes_on_the_results": {"notes": ["Charges from +1 to −3 were calculated, in a supercell of 96 atoms whose images lie 10.1 Å apart. There, at one mean-value k-point, away from Γ, VASP relaxed 20 defect structures with PBEsol, and then, with r²SCAN, the best at each charge that the defect held. A relaxation stops, often at its first step in the second functional, once it is predicted to gain under 4 meV more in the first or 8 meV in the second, and that gain is counted. One that runs out of steps may have up to 50 meV left. The size correction (after Kumagai and Oba) uses a static permittivity of 9.9 to 12.4 by axis. Of two sites it is on the one that is lowest at a charge of +1, by 0.02 eV in PBEsol. Its other charges were started only there, and on another site its levels may differ.", "VASP then ran DD-RSH-CAM on four of the defect's structures and on the perfect cell, with the atoms held. Those are the states that were stable in r²SCAN or might become so, and the hybrid hasn't tested any other charge. The valence-band top is the perfect cell's highest level, moved by r²SCAN's step from its k-point to the true top, and the gap of 4.8 eV is DD-RSH-CAM's by our DFT code. DD-RSH-CAM's share of exact exchange falls from 100% at short range to 24% at long range, which is the inverse of the crystal's electronic permittivity, and is half way between at 0.4 Å. In our tests DD-RSH-CAM gives Cu₂O its measured gap, but makes those of CuCl, CuBr and CuI 0.5 to 0.8 eV too wide.", "Its levels in DD-RSH-CAM aren't settled, since at a charge of −2 a carrier has a wide orbital, which in so small a cell gains up to 0.4 eV too much by exchange with itself.", "Counting from the valence-band top, the study from r²SCAN's energies, in HSE06's gap of 3.6 eV, has (+1/−1) unsettled at 3.02 eV. Not all of that study's levels are settled.", "These further numbers aren't settled. By DD-RSH-CAM's own states, at +1, −1, −2 and −3, (+1/−1) lies 1.01 eV below the conduction-band bottom, and (−1/−2) lies 0.10 eV below the conduction-band bottom. The energy of an electron in a wide orbital depends on the cell. At its one k-point, the perfect crystal's lowest empty level lies 0.27 eV above the conduction-band bottom, and the electron gains up to 0.41 eV by exchange with itself.", "The remaining notes are on the crystal's structure and ground state.", "Learned potentials relaxed some other structures of this formula and put them higher, and DFT didn't calculate them, so one may still be lower."]}, "run_times": {"this_property": ["Our DFT code, r²SCAN DFPT permittivity and Born charges with their ground state (24 atoms, 81 k-points, further k-points of its own for the field's response): 13 s on 16 vCPUs (AMD EPYC).", "Our DFT code, RPA@r²SCAN dielectric matrix at one q-point with its ground state (24 atoms, 3 k-points, 1,189 empty bands, 150 eV screening cutoff): 15 s on 16 vCPUs (AMD EPYC).", "Our DFT code, DD-RSH-CAM single point (24 atoms, 30 k-points): 55 s on 16 vCPUs (Intel Xeon).", "Our DFT code, DD-RSH-CAM's screened stand-in single point with band energies (24 atoms, 30 k-points, bands at 2 k-points): 68 s on 16 vCPUs (Intel Xeon).", "Our DFT code, r²SCAN single point (24 atoms, 30 k-points): 9 s on 4 vCPUs (Intel Xeon).", "Our DFT code, HSE06 single point with band energies (24 atoms, 30 k-points, bands at 2 k-points): 54 s on 16 vCPUs (AMD EPYC).", "Our DFT code, r²SCAN single point with band energies (24 atoms, 108 k-points, bands at 4 k-points): 18 s on 4 vCPUs (Intel Xeon).", "Our DFT code, r²SCAN DFPT Γ-point phonons, permittivity and Born charges with their ground state (24 atoms, 81 k-points, further k-points of its own for the field's response): 84 s on 16 vCPUs (Intel Xeon).", "pydefect, finite-size charge corrections, 33 runs: 2 to 4 s each on 4 vCPUs (AMD EPYC), summing to 73 s.", "Its runs, timed or not, include those on the perfect crystal, and the semilocal search for the defect's structures."]}}